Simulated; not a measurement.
{"formula": "Dy3InS6", "space_group": "Pnnm", "property": "surface energy and band edges", "of": {"face": "(1 1 0)", "terminations": ["S, with DyS at 0.38 Å beneath it as cut", "In2S4, with S at 1.09 Å beneath it as cut"]}, "method": {"name": "r²SCAN on a slab", "program": "our DFT code"}, "notes": ["The cut breaks 12.3 Dy–S (2.72 to 3.03 Å) and 3.7 In–S (2.45 to 2.72 Å) bonds per nm², for the two new faces together.", "The slab's two sides differ, so its energy and stress are their means, and any pair of numbers is in the order of the terminations.", "The slab is bare and stoichiometric. A learned potential (PET-OMat) chose its cut.", "The remaining notes are on the crystal's structure and ground state.", "Dy is calculated as trivalent, with its 4f electrons held in the core, so their moment and levels are left out. Its PAW file is pslibrary's, regenerated with an added f projector that was set by agreement with VASP.", "The gap in r²SCAN is typically 20 to 30% too narrow, by our tests."], "caution": "Some of these results are doubtful; see the notes after them.", "values": {"mean_surface_energy_J_per_m2": null, "ionisation_energy_eV": null, "electron_affinity_eV": null}, "structure": {"cell": {"a": 13.472, "b": 16.448, "c": 3.837}, "sites": [["Dy", "4g", 0.249, 0.107, 0], ["Dy", "4g", 0.3105, 0.854, 0], ["Dy", "4g", 0.4609, 0.2757, 0], ["In", "2a", 0, 0, 0], ["In", "2c", 0, 0.5, 0], ["S", "4g", 0.1125, 0.2538, 0], ["S", "4g", 0.1117, 0.8823, 0], ["S", "4g", 0.1821, 0.713, 0], ["S", "4g", 0.1922, 0.4794, 0], ["S", "4g", 0.4038, 0.5865, 0], ["S", "4g", 0.48, 0.1049, 0]], "relaxed_in": "r²SCAN", "starting_structure": "a calculated one from the Materials Project", "slab": {"atoms": 80, "thickness_A": 20.8, "surface_cell": {"a": 3.84, "b": 21.26, "gamma": 90.0}}}, "ground_state": {"method": "r²SCAN", "program": "our DFT code", "energy_above_hull_meV_per_atom": 5, "magnetic_order_without_4f_moments": "none"}, "notes_on_the_results": {"notes": ["As cut, the slab has an electric field inside, from a polar cut or from charge that passes between its sides, and it wasn't relaxed. Another termination of this face needn't have one. Such a field tilts a slab's levels, and makes its energy depend on its thickness. So its figures are unreliable, and none is given as a value.", "The remaining notes are on the crystal's structure and ground state.", "The crystal's relaxation began in space group P2_12_12 with 40 atoms in the primitive cell, and ended within 0.03 Å of the higher symmetry of space group Pnnm."], "on_the_method": {"known_error": "None applies, since it gives no value."}}, "run_times": {"this_property": ["The learned potential PET-OMat, first guess at the structure, which DFT may not use (40 atoms): 11 s on 4 vCPUs (AMD EPYC).", "The learned potential PET-OMat, screening and relaxations of candidate slabs, 4 runs: from 3.8 min (at most 200 atoms, 1 face) to 10 min (at most 128 atoms, 10 faces) on 16 vCPUs (AMD EPYC), summing to 24 min.", "Our DFT code, r²SCAN relaxation in a fixed cell, 8 runs (cell with vacuum): from 41 s (40 atoms, 10 k-points, 5 steps) to 6.8 min (160 atoms, 6 k-points, 8 steps) on 16 vCPUs, summing to 16 min.", "Our DFT code, r²SCAN single point, 22 runs: from 16 s (40 atoms, 12 k-points, cell with vacuum) to 9.4 min (80 atoms, 45 k-points, cell with vacuum) on 16 vCPUs, summing to 36 min.", "Our DFT code, r²SCAN single point, 2 runs (40 atoms): 25 s (18 k-points) and 27 s (4 k-points, cell with vacuum) on 4 vCPUs (AMD EPYC).", "Our DFT code, r²SCAN single point (160 atoms, 24 k-points, cell with vacuum): 7.0 min on 32 vCPUs (AMD EPYC).", "Our DFT code, r²SCAN single point with band energies, 5 runs: from 15 s (40 atoms, 24 k-points, bands at 1 k-point) to 7.8 min (160 atoms, 8 k-points, bands at 11 k-points, cell with vacuum) on 16 vCPUs (AMD EPYC), summing to 19 min.", "Our DFT code, r²SCAN single point with band energies (40 atoms, 10 k-points, bands at 1 k-point): 26 s on 4 vCPUs (AMD EPYC).", "Our DFT code, HSE06 single point with band energies (40 atoms, 10 k-points, bands at 2 k-points): 5.6 min on 32 vCPUs (AMD EPYC).", "Our DFT code, HSE06 single point, 2 runs (40 atoms, cell with vacuum): 12 min (4 k-points) and 31 min (10 k-points) on 16 vCPUs (AMD EPYC).", "Our DFT code, HSE06 single point, 2 runs (80 atoms, cell with vacuum): 28 min (3 k-points) and 77 min (6 k-points) on 32 vCPUs (AMD EPYC).", "Together these used 99 vCPU-hours.", "These runs were for 5 cuts of its faces together."]}}